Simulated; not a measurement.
{"formula": "Mg2FeIrP2", "space_group": "Ibam", "property": "altermagnetism and spin splitting", "method": {"name": "r²SCAN", "program": "dft", "known_error": "Its classing of a given order agreed with a second analysis for all 137 antiferromagnets in our tests, so it is as sure as the calculated order and structure."}, "notes": ["The values leave out spin–orbit coupling.", "The remaining notes are on the crystal's structure and ground state.", "r²SCAN puts the magnetic metals Cr, Fe and Co too low in energy beside many of their compounds, so one that has been made can seem unstable, most of all where that element is among its competing phases.", "r²SCAN can give a metal moments that are too large, or that the real one lacks, and can choose the wrong order."], "structure": {"cell": {"a": 5.522, "b": 11.741, "c": 5.544}, "sites": [["Mg", "8j", 0.2473, 0.3341, 0], ["Fe", "4a", 0, 0, 0.25], ["Ir", "4b", 0.5, 0, 0.25], ["P", "8j", 0.2249, 0.1128, 0]], "relaxed_in": "r²SCAN", "starting_structure": "a calculated one from the Alexandria database"}, "values": {"is_altermagnet": false, "largest_spin_moment_within_a_sphere_μB": 1.54}, "ground_state": {"method": "r²SCAN", "program": "dft", "energy_above_hull_meV_per_atom": 148, "magnetic_order": "antiferromagnetic"}, "notes_on_the_results": {"notes": ["In the calculated order, spins are opposed in all of the Fe–Fe pairs at 2.77 Å. The real crystal's pattern can be another.", "It isn't an altermagnet, since a translation takes one spin's atoms to the other's, which makes the two spins' bands the same at every k-point. None of the orders that were searched is one."]}}